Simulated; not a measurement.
{"material": "amorphous SiO₂/largely crystalline HfO₂ with an oxide layer of 75% Sr and 25% Ti", "family": "dipole layers between amorphous silica and largely crystalline hafnia", "design": {"dopant": "Ti", "codopant": "Sr", "share": 75}, "added_cations_1e14_per_cm2": {"Sr": 5.44, "Ti": 1.81}, "method": "Learned potentials made this structure. NEP89 quenched the two films, and PET-MAD relaxed them, and then, with every mass set to 25 u, melted the middle of the stack at 5000 K, held it at 3200 K for 4.5 ps, cooled it to 1400 K in 9 ps and then to 100 K, and relaxed it. r²SCAN at 500 eV (PAW, Γ point, dipole correction) then relaxed it for up to 12 steps, towards 0.12 eV/Å. Atoms tagged 0 stayed where the potentials put them, and those tagged 2 moved as one body. The undoped stacks' and crystalline oxides' values were calculated beforehand in the DFT code, with the same PAW files. A threshold shift is the vacuum step of a blank, which is the same stack with a layer of HfO₂, less this stack's.", "check_against_measurements": "This method missed its check: for six elements, differences between mean shifts were 0.32 V off, where 0.25 was allowed and predicting no change gives 0.44. That supports a large change's direction, and not its size. The other quantities are unchecked. Measured with Sr alone, in other stacks: the most negative of five caps of unknown dose (Kirsch et al., Applied Physics Letters, 2008), whose shifts were 0.25 to 0.6 V in size (Sivasubramani et al., VLSI Symposium 2007). Measured with Ti alone, in other stacks: about +0.25 V for 1 nm of its oxide (Maeng et al., Applied Physics Letters 96, 082905, 2010).", "limits": "There is no silicon channel, gate metal or fixed charge, and the layer was put at the interface by hand. The potentials have no explicit long-range electrostatics. PET-MAD's energies favour large dipoles more than r²SCAN's do, so it probably exaggerates differences between layers. The slab's free faces can set its gap. The melt's height is fixed by an assumed volume for each oxide, which the added thickness mostly repeats.", "note": "This is one small glass. Its step scatters from glass to glass by 0.6 to 1.2 V, depending on the layer, so only the mean of many is a prediction. A state's shares are as the DFT code divides it among the atoms, and another division would give other shares.", "zero_of_the_shifts": "The blank only adds HfO₂ to HfO₂, which should shift nothing, yet its vacuum step lies 0.26 ± 0.05 V from that of the stack with no layer, for an unknown cause. So the zero of these shifts is unsure by about that much, and those from the blank were mostly more negative than the measured ones.", "threshold_shift_of_all_cells_V": {"mean": -0.927, "standard_error": 0.08, "cells": 128, "mean_from_the_stack_with_no_layer": -0.662}, "r2SCAN": {"vacuum_step_hafnia_less_silica_eV": -0.566, "slab_gap_eV": 3.847, "highest_filled_state_shares": {"O": 0.95, "Si": 0.0, "Hf": 0.04, "Sr": 0.0, "Ti": 0.0}, "lowest_empty_state_shares": {"O": 0.2, "Si": 0.0, "Hf": 0.06, "Sr": 0.01, "Ti": 0.73}, "threshold_shift_V": -0.8, "largest_force_left_eV_per_angstrom": 0.093, "dopants": {"Sr": {"effective_coordination_number": 5.09, "oxygen_bond_angstrom": 2.508, "share_of_its_oxygens_on_Si": 0.46, "share_of_its_oxygens_on_Hf": 0.46}, "Ti": {"effective_coordination_number": 3.85, "oxygen_bond_angstrom": 1.845, "share_of_its_oxygens_on_Si": 0.11, "share_of_its_oxygens_on_Hf": 0.67}}, "Si_O_Si_bridges": 44, "oxygens_on_one_Si": 8, "O_O_bonds": 0}, "structure_from_the_learned_potentials": {"cell_angstrom": [10.5, 10.5, 29.0], "elements": "O O O O O Si Si O Si Si Si Si O O O O O O Si O O O Si O Si Si O Si Si O O O O O O Si O O O O Si O O O O Si Si Si O O O Si Si Si O O O O O O O Si O O O Si O O Si Si O O Hf O O O Hf Hf O O O O Hf O O Hf O O Hf O Hf O O O Hf O O O O O Hf Hf O O O O O O O Hf O O O O O O O Hf Hf Hf Hf O O O O O Hf O O Hf Hf O O Hf Hf O O Hf Hf O Hf Hf O O O O O Sr O Sr Ti Sr Sr O O Sr O O O Sr O Ti", "tags": "000111011101001011000011101100111010001100010100101011000010011110001111122112112121112111222211122221122222211211121122211122222212112112111221111111111111111111", "positions_angstrom": [[0.65, 7.372, 8.694], [7.923, 1.244, 8.923], [8.606, 9.774, 5.91], [0.521, 6.336, 12.896], [3.222, 0.087, 10.977], [8.113, 6.489, 9.978], [7.054, 9.508, 6.352], [7.055, 6.479, 11.263], [8.336, 3.629, 9.483], [7.062, 5.558, 12.681], [3.577, 5.791, 7.285], [7.054, 0.26, 12.859], [9.646, 9.429, 8.217], [1.666, 3.479, 5.358], [9.19, 7.69, 10.294], [0.365, 2.667, 7.456], [1.058, 1.38, 11.361], [2.704, 6.298, 11.368], [6.63, 6.561, 7.088], [2.725, 1.775, 6.979], [2.504, 6.864, 6.685], [7.392, 6.573, 8.532], [5.629, 3.664, 11.038], [9.482, 10.236, 10.585], [8.688, 1.093, 10.387], [6.426, 0.661, 8.66], [5.547, 0.293, 9.932], [10.179, 4.946, 13.238], [10.016, 9.482, 6.649], [9.395, 3.806, 5.585], [9.351, 2.588, 10.216], [8.622, 5.345, 13.013], [5.382, 0.188, 12.501], [0.58, 0.2, 6.466], [7.667, 1.215, 11.665], [1.262, 1.297, 7.469], [8.175, 3.65, 7.898], [7.003, 2.709, 5.658], [6.78, 3.442, 9.959], [4.649, 4.84, 10.531], [0.353, 3.848, 6.309], [1.536, 0.612, 8.898], [5.041, 6.431, 7.376], [4.672, 2.382, 11.263], [3.737, 4.37, 6.539], [2.192, 6.53, 12.926], [5.783, 1.675, 5.968], [3.136, 2.977, 5.974], [10.348, 4.478, 14.731], [4.432, 2.27, 5.241], [7.237, 0.955, 14.266], [7.929, 3.869, 6.311], [3.056, 5.08, 10.317], [1.679, 0.192, 10.441], [6.676, 9.743, 7.925], [6.801, 7.912, 6.183], [5.627, 1.62, 7.602], [6.175, 0.134, 5.526], [6.222, 6.25, 13.825], [0.434, 5.36, 6.926], [0.163, 8.031, 6.232], [10.317, 8.622, 9.463], [1.076, 9.149, 10.486], [6.371, 4.094, 12.416], [2.326, 8.139, 13.26], [0.928, 6.899, 7.139], [2.892, 5.455, 8.716], [7.207, 5.324, 6.201], [4.665, 0.783, 11.177], [1.407, 2.875, 11.949], [2.248, 3.751, 10.826], [2.868, 5.674, 14.079], [10.232, 2.632, 18.262], [1.476, 0.223, 21.746], [10.22, 8.328, 23.756], [4.893, 3.94, 18.075], [6.702, 7.919, 18.566], [3.223, 1.64, 22.23], [0.007, 2.186, 16.211], [8.584, 3.866, 17.924], [6.724, 0.27, 23.701], [1.582, 1.378, 18.121], [10.221, 6.888, 22.233], [2.304, 0.114, 15.184], [6.459, 2.954, 16.257], [8.54, 5.214, 19.587], [4.971, 8.003, 21.943], [5.097, 9.12, 18.009], [1.46, 0.131, 19.665], [4.968, 1.387, 18.096], [4.972, 9.476, 23.331], [8.483, 5.474, 21.747], [3.222, 0.27, 23.703], [8.469, 8.0, 21.945], [3.227, 2.741, 18.381], [3.278, 1.407, 20.097], [3.06, 9.414, 19.457], [6.718, 8.329, 23.759], [4.972, 2.754, 21.939], [6.724, 5.519, 23.702], [4.972, 4.226, 23.33], [1.421, 5.306, 19.633], [8.33, 6.603, 18.116], [10.225, 5.519, 23.706], [3.222, 5.521, 23.704], [3.223, 8.33, 23.757], [8.483, 0.223, 21.747], [1.474, 5.473, 21.747], [10.224, 0.268, 23.704], [1.746, 1.997, 15.308], [3.166, 4.146, 19.876], [8.473, 2.752, 21.944], [2.862, 7.822, 16.333], [10.202, 1.376, 20.042], [10.303, 7.839, 16.539], [1.472, 8.001, 21.946], [4.646, 9.122, 14.679], [3.384, 7.788, 18.308], [3.221, 6.891, 22.232], [6.72, 6.89, 22.233], [1.473, 9.476, 23.332], [3.364, 6.669, 20.08], [6.661, 6.644, 20.132], [3.29, 2.766, 16.2], [4.977, 0.227, 21.746], [10.224, 3.079, 23.754], [8.473, 9.474, 23.332], [6.721, 3.08, 23.756], [1.475, 2.751, 21.943], [1.475, 4.225, 23.332], [8.462, 0.027, 19.55], [3.225, 3.079, 23.756], [6.705, 9.37, 19.978], [4.973, 5.232, 19.647], [6.722, 1.642, 22.231], [6.765, 4.143, 19.764], [6.716, 1.374, 20.029], [8.476, 4.225, 23.331], [4.996, 0.044, 19.59], [10.426, 9.4, 19.279], [6.752, 2.748, 18.239], [10.224, 1.638, 22.23], [4.974, 5.476, 21.745], [10.256, 4.076, 19.808], [8.436, 1.382, 18.08], [7.522, 9.23, 12.768], [1.467, 4.006, 17.945], [9.809, 8.683, 12.567], [8.3, 9.081, 18.069], [8.485, 2.842, 15.125], [9.857, 7.857, 18.18], [5.315, 8.116, 12.6], [1.187, 5.897, 16.092], [2.046, 2.581, 13.405], [8.879, 5.074, 10.006], [5.26, 0.804, 15.737], [0.076, 3.765, 12.214], [1.511, 6.832, 18.318], [5.048, 6.559, 18.019], [4.926, 4.837, 15.692], [10.133, 6.628, 20.046], [2.953, 8.915, 14.9]]}, "structure_after_r2SCAN": {"cell_angstrom": [10.5, 10.5, 29.0], "elements": "O O O O O Si Si O Si Si Si Si O O O O O O Si O O O Si O Si Si O Si Si O O O O O O Si O O O O Si O O O O Si Si Si O O O Si Si Si O O O O O O O Si O O O Si O O Si Si O O Hf O O O Hf Hf O O O O Hf O O Hf O O Hf O Hf O O O Hf O O O O O Hf Hf O O O O O O O Hf O O O O O O O Hf Hf Hf Hf O O O O O Hf O O Hf Hf O O Hf Hf O O Hf Hf O Hf Hf O O O O O Sr O Sr Ti Sr Sr O O Sr O O O Sr O Ti", "tags": "000111011101001011000011101100111010001100010100101011000010011110001111122112112121112111222211122221122222211211121122211122222212112112111221111111111111111111", "positions_angstrom": [[0.65, 7.372, 8.694], [7.923, 1.244, 8.923], [8.606, 9.774, 5.91], [0.501, 6.508, 12.777], [3.196, 0.186, 10.986], [8.137, 6.537, 9.962], [7.054, 9.508, 6.352], [7.049, 6.552, 11.203], [8.342, 3.689, 9.482], [7.055, 5.678, 12.632], [3.577, 5.791, 7.285], [7.018, 0.381, 12.838], [9.646, 9.429, 8.217], [1.666, 3.479, 5.358], [9.189, 7.746, 10.288], [0.365, 2.667, 7.456], [1.038, 1.481, 11.33], [2.679, 6.449, 11.258], [6.63, 6.561, 7.088], [2.725, 1.775, 6.979], [2.504, 6.864, 6.685], [7.392, 6.573, 8.532], [5.634, 3.77, 11.028], [9.503, 10.308, 10.606], [8.687, 1.145, 10.383], [6.426, 0.661, 8.66], [5.515, 0.324, 9.918], [10.191, 5.104, 13.142], [10.016, 9.482, 6.649], [9.395, 3.806, 5.585], [9.347, 2.633, 10.19], [8.616, 5.49, 12.974], [5.36, 0.338, 12.475], [0.58, 0.2, 6.466], [7.657, 1.312, 11.641], [1.262, 1.297, 7.469], [8.175, 3.65, 7.898], [7.003, 2.709, 5.658], [6.778, 3.537, 9.942], [4.653, 4.963, 10.567], [0.353, 3.848, 6.309], [1.536, 0.612, 8.898], [5.041, 6.431, 7.376], [4.673, 2.485, 11.201], [3.737, 4.37, 6.539], [2.163, 6.759, 12.792], [5.783, 1.675, 5.968], [3.136, 2.977, 5.974], [10.405, 4.674, 14.637], [4.432, 2.27, 5.241], [7.202, 1.101, 14.228], [7.929, 3.869, 6.311], [3.058, 5.162, 10.315], [1.646, 0.249, 10.456], [6.676, 9.743, 7.925], [6.801, 7.912, 6.183], [5.627, 1.62, 7.602], [6.175, 0.134, 5.526], [6.199, 6.417, 13.726], [0.434, 5.36, 6.926], [0.163, 8.031, 6.232], [10.342, 8.636, 9.464], [1.08, 9.188, 10.477], [6.393, 4.189, 12.406], [2.273, 8.371, 13.1], [0.928, 6.899, 7.139], [2.892, 5.455, 8.716], [7.207, 5.324, 6.201], [4.641, 0.886, 11.144], [1.375, 2.987, 11.905], [2.252, 3.836, 10.803], [2.876, 5.931, 13.936], [10.137, 3.074, 18.037], [1.408, 0.703, 21.487], [10.152, 8.808, 23.497], [4.845, 4.37, 17.868], [6.651, 8.373, 18.289], [3.155, 2.119, 21.971], [-0.122, 2.448, 16.05], [8.511, 4.302, 17.688], [6.656, 0.75, 23.442], [1.562, 1.802, 17.828], [10.153, 7.368, 21.974], [2.406, 0.432, 15.129], [6.371, 3.29, 16.038], [8.47, 5.679, 19.344], [4.904, 8.482, 21.684], [5.025, 9.569, 17.753], [1.4, 0.589, 19.408], [4.886, 1.822, 17.878], [4.904, 9.956, 23.072], [8.415, 5.954, 21.488], [3.154, 0.75, 23.444], [8.401, 8.48, 21.686], [3.171, 3.193, 18.177], [3.198, 1.867, 19.851], [2.984, 9.875, 19.178], [6.65, 8.808, 23.5], [4.904, 3.234, 21.68], [6.656, 5.999, 23.443], [4.905, 4.705, 23.071], [1.338, 5.759, 19.396], [8.286, 7.052, 17.847], [10.157, 5.999, 23.447], [3.155, 6.0, 23.445], [3.155, 8.81, 23.498], [8.416, 0.702, 21.488], [1.407, 5.952, 21.488], [10.157, 0.748, 23.445], [1.682, 2.272, 15.298], [3.094, 4.627, 19.634], [8.405, 3.231, 21.685], [2.829, 8.108, 16.102], [10.148, 1.834, 19.772], [10.242, 8.238, 16.233], [1.404, 8.481, 21.687], [4.643, 9.335, 14.511], [3.329, 8.226, 18.073], [3.153, 7.37, 21.973], [6.652, 7.37, 21.974], [1.405, 9.955, 23.073], [3.31, 7.147, 19.823], [6.611, 7.114, 19.864], [3.231, 3.189, 16.023], [4.909, 0.707, 21.487], [10.156, 3.558, 23.495], [8.405, 9.954, 23.073], [6.653, 3.56, 23.496], [1.407, 3.231, 21.684], [1.407, 4.704, 23.072], [8.402, 0.462, 19.293], [3.157, 3.559, 23.497], [6.65, 9.823, 19.7], [4.923, 5.699, 19.407], [6.654, 2.121, 21.972], [6.706, 4.605, 19.533], [6.642, 1.829, 19.776], [8.408, 4.704, 23.072], [4.921, 0.482, 19.35], [10.377, 9.862, 18.988], [6.675, 3.18, 18.031], [10.156, 2.118, 21.971], [4.906, 5.955, 21.486], [10.178, 4.54, 19.581], [8.349, 1.811, 17.838], [7.469, 9.349, 12.722], [1.378, 4.434, 17.714], [9.745, 8.807, 12.613], [8.253, 9.531, 17.798], [8.39, 3.083, 14.948], [9.81, 8.306, 17.893], [5.292, 8.247, 12.481], [1.158, 6.245, 15.902], [1.999, 2.735, 13.361], [8.911, 5.129, 9.987], [5.137, 1.126, 15.562], [0.048, 3.907, 12.121], [1.431, 7.284, 18.087], [4.994, 7.0, 17.77], [4.84, 5.163, 15.492], [10.054, 7.102, 19.787], [2.945, 9.217, 14.709]]}, "run_times": ["melt and quench of 2 cells with the learned potential PET-MAD, 64 runs (162 atoms): 2,042 to 5,028 s each on 4 vCPUs (AMD EPYC, Intel Xeon).", "r²SCAN relaxation, 128 runs (162 atoms): 118 to 1,230 s each on 16 vCPUs (AMD EPYC, Intel Xeon).", "HSE06 single point, 4 runs (162 atoms): 370 to 527 s each on 16 vCPUs (AMD EPYC)."]}